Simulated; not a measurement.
{"film": "CoSi2", "face": "CoSi₂(110)", "precursor": "Co2(CO)8", "co_reactants": ["SiH2Cl2"], "about": "A calculated cycle of thermal atomic layer deposition (ALD), in growth on one face of the film itself, so it says nothing of nucleation on another material. Its values are calculated, and use a measurement only where they say so. The precursor and the process may never have been tried, and volatility wasn't calculated. * marks an adsorbed species, (g) a gas and (s) a solid. Formulas show which atoms are joined, and no multiple bonds.", "caveat": "In rev-vdW-DF2's tests of this slab with Cl, CO and an adatom, a finer k-mesh than the energies' moved an energy of adsorption by up to 0.03 eV (1.8%), a wider cell (where the site was the same) by 0.02 eV (1.3%), and more held layers by 0.03 eV (1.8%), where the percentages are of those energies' mean size.", "series": ["Thermal ALD on CoSi₂(110) with SiH2Cl2, in which the metal's precursor changes", "Thermal ALD on CoSi₂(110) from Co2(CO)8, in which the co-reactant changes", "Thermal ALD from Co2(CO)8 and SiH2Cl2, in which the film or its face changes"], "conditions": "Co2(CO)8 at 10 Pa for 2 s, then SiH2Cl2 at 100 Pa for 10 s, each followed by 5 s in vacuum. Single Co(CO)4 units are in equilibrium with larger molecules, which are taken to land as such units with no barrier.", "method": {"slab": "The slab was cut from the crystal at rev-vdW-DF2's lattice (a = 5.349 Å), and is 7.6 Å thick, with its lowest 60% of atoms held and Co and Si outermost. In rev-vdW-DF2 its surface energy is 16% above that of the lowest face that was tried, (111), at chemical potentials midway between those of the film's equilibria with its two neighbouring solids.", "dft": "Plane-wave PAW DFT in our DFT code. Each adsorbed fragment and each step was calculated alone on a slab about 11 to 14 Å wide. Learned potentials proposed poses and paths, and rev-vdW-DF2 gave the structures and the adsorbates' harmonic vibrations. r²SCAN+rVV10, optB88-vdW and RPBE are single points on those. optB88-vdW is close kin to rev-vdW-DF2, so their agreement shows little. RPBE has no dispersion, and can leave a molecule unbound on those structures, which acts as a false barrier to its landing, so its kinetics means little for bulky precursors.", "network": "The steps were listed by rule: the loss of each ligand, the scissions of small fragments, chosen transfers of H and of ligands, and the ways to volatile products. A step outside that list may be faster. A metal complex or silane that any of our cycles doses is taken only in the pose in which it lands, even where a step makes it on the face. Some have a form that is lower by 0.2 to about 2 eV, so such a step can be far too slow. No step here joins C* to C2*, which can matter. ", "rates": "Harmonic transition-state theory, on the adsorbates' own modes less a saddle's lowest, with those under 50 cm⁻¹ raised to that, and ideal gases with their full entropy. There's no tunnelling, and equivalent paths count once. Diffusion and a molecule's landing in its adsorbed state are assumed to have no barrier. An atom joins or leaves a solid, with no barrier, as a bare adatom. On a flat face a lone one usually lies well above the solid, so the last ligand may leave more easily at a real step or island. A metal atom can also do so with one of the face's O, as at a kink, and in a further run with one halogen. Either can give etching, which may or may not be real. Where DFT's layers of a compound film's own elements, or of Al or Zn, gather into islands, atoms also pass straight between those and the solids, which can speed etching as well as growth, though a step's values are a lone adatom's. Other atoms first have to leave theirs.", "simulation": "Our own mean-field rate equations, with 15 sites a nm² and nothing fitted to measurements, ran from the clean face for up to 100 cycles. Residues can go on building up for thousands, so even a growth that isn't marked as still changing may later fall, or stop. By-products never return, one with a metal, Si or B but no C or H leaves no faster than its vapour pressure in that functional allows (where it isn't also a reactant, and the calculated solids and 100 Pa of O2 can make it up; RPBE's is often many powers of ten above the others', and can give false etching), and the face keeps its structure. In a cycle, residues stay on top and block the face, and a solid that their chemical potentials favour is only noted. The precursor was also run by itself, on the steps that all its cycles on this face share, and once more with its metal's carbides, nitrides, oxides and phosphides free to grow and one atomic layer of the film within reach. Any carbon of its own can also become graphite, with no barrier, in a third such run, and in no other. In those three its own O, and its N except on a nitride, are crowded as its other fragments are. No other solid has a surface of its own, so the model can miss the growth of an oxide that ends a real window. The cycles ended sooner only where they repeated exactly, or were very slow to integrate. Any others are marked as still changing if their deposit varied by over 5% plus 0.005 atoms a nm² in the last 30, unless they swing. A swing's mean can depend on the time steps. The metal and each calculated compound of the film's two elements can grow, with no barrier to nucleation or to mixing, though a bare metal atom reaches a compound only through its pure solid, and one atomic layer of the earlier film can react in each cycle, or in the whole of a reactant's run by itself. Many windows rest on that depth. Si or B that nothing takes up stays adsorbed, so its dose limits itself by assumption. Bare foreign adatoms that are under 1e-20 a site name no solid, unless the face also holds islands of them, or bare carbon chains.", "crowding": "A fragment's binding weakens as in DFT's layers of it, or of one with the same two or more atoms other than H, and steeply beyond the densest, which a small cell can make too sharp for a large ligand. Any other, and NH3, is raised by the layer's spreading pressure times its van der Waals footprint, and if it's volatile by at most its binding. Any attraction in DFT's layers is left out, unless single atoms gather into islands. A gas with a calculated vapour pressure counts as volatile above 1e-4 Pa, a sharp switch that can itself start or stop the growth. Only this cycle's own layers lend their curves, so another cycle on this face may crowd the same fragment differently. A molecule that may lie on top of the layer takes almost no room, so one that evaporates slowly can pile up past a layer. A metal complex's saddle is raised as its reactants are, and any other by the mean of its two sides. There are no hydrogen bonds between unlike species, so NH3 and H2O are hindered too much. In 5678 of our rev-vdW-DF2 calculations of a fragment or a saddle in a layer of another, made after this rule was chosen, the mean rise was 0.52 eV, and 0.80 eV by this rule, whose mean error was 0.50 eV (77% of the rises' mean size). 40% of those layers were of O, CO, Cl or F, and 75% on pure metals. A full layer can jam, since a step's products need their whole size in it, which can give a false lack of growth. Growth can be very sensitive to those sizes: making one residue 7% smaller cut one cycle's a hundredfold, and giving fragments that differ only in H their own sizes, in place of one, moved some onsets by over 200 K, in several functionals alike. The model also assumes that H crowds only H, that bare metal atoms crowd only each other, that a co-reactant's own O, N, halogen, Si, B, Al or Zn species crowd only each other (but for O beside a halide or oxide precursor), and that all the rest crowd each other. In DFT's layers those groups do crowd each other. The assumption stands in for a real layer's defects and for reactions on top of it, so the groups' amounts can add up to more than a real face holds. One further run has a single group."}, "checks_against_measurements": ["This model missed our pass mark against published processes (70% of each outcome right, and temperatures within 50 K, better than guessing their median and 75% in order). So did an earlier version, whose cases guided its changes. It ran at its own doses, on flat faces, and is fitted to no case, but wasn't built blind to any. Growth counted, self-limited or not, at any temperature that the paper tried, unless one foreign solid stayed favoured. The figures are rev-vdW-DF2's. Its new cases are too few for a pass. Of 6 processes that grew the metal, it grew it in 3, but all of those are just old cases with one more dose. In 6 that grew an oxide or a nitride, it grew no metal, but nothing else either. For 7 precursors, its temperatures of decomposition were a mean 219 K from the published ones (42% of the absolute temperature; +162 K with its sign), or 120 K (23%; +40 K) if their carbon can become graphite, against 85 K for guessing their median. Many of the published ones are only upper bounds, and one is disputed. On the old cases, which are no test of the changes, it grew the metal in 19 of the 24 that did (RPBE in 4, and rev-vdW-DF2 in 2 if every adsorbate crowds every other), and wrongly in 3 of the 11 that didn't. It was off by 78 K (16%; +58 K) in 18 lowest reported temperatures of growth, against 47 K for guessing, and by 267 K (50%; +255 K) in 8 of decomposition, or 126 K (24%; +37 K) with graphite, against 86 K. Temperatures outside 50 to 650 °C count as those ends, and without graphite 9 of the 15 precursors didn't decompose below 650 °C. Most of the processes that grew the metal burn the ligands of Ru, Rh or Ir, and none confirms the model's growth from a chloride, or of a silicide or an aluminide.", "The model also missed our pass mark on published processes for Co, Cu, Ni, Pt, W and four nitrides, with no silicide or aluminide among them. They were listed beforehand, but the model was then changed after runs on closely related cycles, and a few weren't calculated. In rev-vdW-DF2 it grew the metal in 13 of 15 that did (7 if every adsorbate crowds every other, and 4 in RPBE), though two of those were only a Cu precursor's own decomposition. The count stayed at 13 until more of nitrogen's steps were added, which made it 14, but that came after these results had been seen, so the gain is no test. It grew the metal in just 2 of 12 more that had been set aside as poorer tests. It grew a conducting nitride in 2 of 10 that did, and only from 450 °C. Of 28 that gave an oxide, another nitride or nothing, it wrongly grew the conductor in 11 (4 with that crowding), and nothing in 14. With O₂ or O₃ as the only co-reactant, all 12 processes of Co, Cu, Ni and W really gave oxides, but it gave the metal in 7. It was off by a mean 122 K (23% of the absolute temperature; +89 K with its sign) in 11 lowest reported temperatures of growth, most of all on the nitrides, against 79 K for guessing their median. In 11 temperatures of decomposition, many only bounds and none on Cu or Ni, it was off by 264 K (51%; +264 K), or 135 K (26%; +84 K) with graphite, against 66 K. Those figures count as 650 °C the 2 that didn't grow below that, and the 7 that didn't decompose (1 with graphite).", "Against the tabulated enthalpies of 26 whole reactions of 12 precursors (halides, carbonyls and RuO₄), for each molecule of precursor, the mean absolute error was 1.57 eV (47% of the mean size) in rev-vdW-DF2, 1.59 (47%) in r²SCAN+rVV10, 1.94 (57%) in optB88-vdW and 1.76 (52%) in RPBE. Every one was too far uphill in every method, so the methods' spread doesn't show this error. VASP repeated three of them in all but RPBE, and was a further 0.05 to 0.36 eV uphill (2% to 13% of the error). In rev-vdW-DF2, 93 differences between them of over 0.3 eV (5.1 on average) were 15% off, and 95% had the right sign. So rev-vdW-DF2 missed our pass mark (0.5 eV and 15%). For 3 that burn two precursors' ligands, the mean absolute error was 5.53 eV (8.9% of the mean size) in rev-vdW-DF2, 4.46 (7.1%) in r²SCAN+rVV10, 5.67 (9.1%) in optB88-vdW and 4.88 (7.8%) in RPBE. So rev-vdW-DF2 missed our pass mark (the same).", "Against 15 barriers of small molecules on Ru, Rh, Ir and NiAl, derived from measurements (three are those of functionals that match molecular beams, one of them RPBE), the mean absolute error was 0.41 eV (46% of the mean size) in rev-vdW-DF2, 0.50 (55%) in r²SCAN+rVV10, 0.35 (39%) in optB88-vdW and 0.16 (18%) in RPBE. On average rev-vdW-DF2 put the 7 from the gas 0.56 eV (77%) too low, the 5 splittings on the surface 0.29 eV (31%) too low and the 3 recombinations 0.28 eV (22%) too high. In rev-vdW-DF2, 29 differences between them of over 0.2 eV (0.87 on average) were 58% off, and 86% had the right sign. So rev-vdW-DF2 missed our pass mark (0.2 eV and 25%, with differences under 50% off and 85% right in sign). RPBE met it. Trends between faces are barely tested. No measured case had a halogen, a precursor or a large ligand, or was on Mo or a silicide.", "Against 9 binding energies of H, O and small molecules on Ru, Rh and Ir, derived from measurements, the mean absolute error was 0.33 eV (29% of the mean size) in rev-vdW-DF2, 0.49 (43%) in r²SCAN+rVV10, 0.33 (29%) in optB88-vdW and 0.29 (25%) in RPBE. In rev-vdW-DF2, all of them were too strong. RPBE's error is mostly that of NH₃ and two alkanes, which it binds too weakly or not at all. In rev-vdW-DF2, 7 differences between them of over 0.2 eV (0.61 on average) were 25% off, and 100% had the right sign. So rev-vdW-DF2 missed our pass mark (0.2 eV and 25%, with differences under 50% off and 85% right in sign). Trends between faces are barely tested. No measured case had a halogen, a precursor or a large ligand, or was on Mo or a compound."], "this_network": {"fragments": 57, "steps": {"with a saddle": 80, "with no saddle on their lowest proposed path": 2, "dropped, since a fragment of theirs falls apart by itself": 2}, "layers": 16}, "how_steps_are_given": "Each functional's list is the reaction energy and the barrier (electronic, in eV), and log10 of the rate constant per second at 200, 300 and 400 °C. All are for the bare face, and count from reactants that lie apart, so crowding changes them. A rate is the constant times each reactant's coverage, and a landing's is for one site at its dose's pressure. The bonds and the prefactor are rev-vdW-DF2's, and the prefactor goes with the electronic barrier at 300 °C. The lists of fastest steps rank only scissions, chosen transfers and desorption, and not additions or most other reverse steps, which may be faster.", "cycle": {"simulation": "rev-vdW-DF2's at 175 °C", "outcome": "self-limited growth, with solid C favoured; a dose converts or removes nearly all of the main solid within reach, so the amounts may depend on that assumed depth", "its last cycle's balance for each Co atom, to two figures, without traces but with side reactions, which an endless supply of gas can make huge": "Co(CO)4(g) + 26 SiH2Cl2(g) → CoSi2(s) + 3.9 SiHCl3(g) + 20 SiCl2(g) + 4 CO(g) + 24 H2(g)", "route": "One closed route along that cycle's net flows, for one unit of CoSi2. Others run beside it, so its net reaction needn't be the balance.", "net": {"reaction": "Co(CO)4(g) + 6 SiH2Cl2(g) → CoSi2(s) + 4 SiHCl3(g) + 4 CO(g) + 4 H2(g)", "electronic energy, and free energy at 200, 300 and 400 °C with each gas at 1 bar, in eV": {"rev-vdW-DF2": [0.44, -2.45, -2.97, -3.51], "r²SCAN+rVV10": [0.66, -2.22, -2.75, -3.28], "optB88-vdW": [0.73, -2.16, -2.68, -3.22], "RPBE": [0.92, -1.96, -2.49, -3.02]}, "agreement": "The functionals agree on the sign at 300 °C, where they differ by up to 0.48 eV, or 18% of its mean size.", "by_other_methods": {"about": "Enthalpy at 298 K, partly from measurement. The gases and the solid's free atoms are in each method, in Gaussians, with rev-vdW-DF2's vibrations. The atoms condense by their elements' measured enthalpies of sublimation (CRC Handbook, 2000), and a compound forms from its elements in rev-vdW-DF2. It has no spin–orbit coupling, whose lowering of a heavy atom would put deposition further downhill. No rate or simulation uses it. Against the tabulated enthalpies of 12 reductions of gaseous halides and oxides by H₂, the mean absolute error was 0.46 eV (20% of the mean size) in ωB97M-V, 0.55 (23%) in ωB97M(2) and 0.35 (15%) in CCSD(T). So ωB97M-V missed our pass mark (0.5 eV and 15%). On the 26 reactions by which the slabs' methods were checked, the mean absolute error was 0.72 eV (21% of the mean size) in ωB97M-V, 0.85 (25%) in ωB97M(2) and 0.32 (9.4%) in CCSD(T). On the 3 that burn ligands, the mean absolute error was 1.68 eV (2.7% of the mean size) in ωB97M-V, 1.68 (2.7%) in ωB97M(2) and 0.32 (2.1%) in CCSD(T) (on the 1 that gave a value). No scored case had Rh or Ir. The double hybrid ωB97M(2) can break down on Ni and Co complexes: it gives 4.0 eV for Ni(CO)4 → Ni + 4 CO, over twice CCSD(T)'s 1.9. No scored case had Co.", "enthalpy_at_25_°C_eV": {"ωB97M-V": -1.85, "ωB97M(2)": 1.02}}}, "doses": [{"dose": "Co2(CO)8", "sum": "CoSi2(s) + Co(CO)4(g) → 2 CoSi(s) + 4 CO(g)", "steps": [{"step": "Co(CO)4(g) → Co(CO)4*", "rev-vdW-DF2": [-1.82, 0.0, 2.8, 3.7, 3.7], "r²SCAN+rVV10": [-2.02, 0.0, 3.7, 3.7, 3.7], "optB88-vdW": [-1.77, 0.0, 3.1, 3.7, 3.7], "RPBE": [-0.4, 0.0, 1.3, 0.7, 0.4]}, {"step": "Co(CO)4* → Co(CO)3* + CO*", "rev-vdW-DF2": [-2.02, 0.0, 13.0, 13.1, 13.1], "r²SCAN+rVV10": [-2.07, 0.0, 13.0, 13.1, 13.1], "optB88-vdW": [-2.01, 0.0, 13.0, 13.1, 13.1], "RPBE": [-2.28, 0.0, 13.0, 13.1, 13.1], "bonds_at_the_saddle": "Co–C 3.75 Å", "log10_prefactor": 13.1}, {"step": "Co(CO)3* → Co(CO)2* + CO*", "rev-vdW-DF2": [-0.3, 0.31, 9.8, 10.4, 10.8], "r²SCAN+rVV10": [-0.3, 0.44, 8.4, 9.2, 9.7], "optB88-vdW": [-0.36, 0.28, 10.1, 10.6, 10.9], "RPBE": [-0.39, 0.3, 9.9, 10.4, 10.8], "bonds_at_the_saddle": "Co–C 2.16 Å", "log10_prefactor": 13.1}, {"step": "Co(CO)2* → Co(CO)* + CO*", "note": "Its lowest proposed path had no saddle. Any further barrier is the height of a pose on that path over the lowest one.", "rev-vdW-DF2": [-1.37, 0.12, 12.2, 12.5, 12.7], "r²SCAN+rVV10": [-1.51, 0.19, 11.4, 11.8, 12.1], "optB88-vdW": [-1.23, 0.22, 11.1, 11.6, 11.9], "RPBE": [-1.32, 0.22, 11.1, 11.6, 12.0], "log10_prefactor": 13.5}, {"step": "Co(CO)* → Co* + CO*", "rev-vdW-DF2": [-0.18, 0.56, 6.8, 7.8, 8.5], "r²SCAN+rVV10": [-0.1, 0.66, 5.8, 7.0, 7.8], "optB88-vdW": [-0.23, 0.59, 6.5, 7.6, 8.3], "RPBE": [-0.23, 0.62, 6.2, 7.3, 8.1], "bonds_at_the_saddle": "Co–C 2.11 Å", "log10_prefactor": 12.7}, {"step": "CO* → CO(g)", "times": "4", "rev-vdW-DF2": [1.72, 1.72, -1.8, 1.2, 3.3], "r²SCAN+rVV10": [1.85, 1.85, -3.2, 0.1, 2.4], "optB88-vdW": [1.71, 1.71, -1.7, 1.3, 3.4], "RPBE": [1.39, 1.39, 1.7, 4.1, 5.8], "log10_prefactor": 16.3}, {"step": "Co* → Co(s)", "reaction_energy_eV": {"rev-vdW-DF2": 1.18, "r²SCAN+rVV10": 1.08, "optB88-vdW": 1.07, "RPBE": 1.26}}, {"step": "CoSi2(s) → CoSi(s) + Si*", "times": "2", "reaction_energy_eV": {"rev-vdW-DF2": 0.18, "r²SCAN+rVV10": 0.16, "optB88-vdW": 0.19, "RPBE": 0.08}}, {"step": "1/2 Co(s) + Si* → 1/2 CoSi2(s)", "times": "2", "reaction_energy_eV": {"rev-vdW-DF2": -0.68, "r²SCAN+rVV10": -0.55, "optB88-vdW": -0.61, "RPBE": -0.56}}]}, {"dose": "SiH2Cl2", "sum": "2 CoSi(s) + 6 SiH2Cl2(g) → 2 CoSi2(s) + 4 SiHCl3(g) + 4 H2(g)", "steps": [{"step": "SiH2Cl2(g) → SiH2Cl2*", "times": "6", "rev-vdW-DF2": [0.0, 4.9, 4.9, 4.8], "r²SCAN+rVV10": [-0.48, 0.0, 4.9, 4.9, 4.8], "optB88-vdW": [-0.5, 0.0, 4.9, 4.9, 4.8], "RPBE": [0.17, 0.17, -0.5, 0.0, 0.5]}, {"step": "SiH2Cl2* → SiHCl2* + H*, with no saddle by assumption", "times": "6", "note": "Many starts of SiH2Cl2* fell apart as they relaxed on the learned potential PET-MAD, so the simulation lets it split and rejoin with no saddle, beside any path that has one. DFT didn't test that.", "reaction_energy_eV": {"rev-vdW-DF2": -0.88, "r²SCAN+rVV10": -1.17, "optB88-vdW": -0.73, "RPBE": -0.7}}, {"step": "SiHCl2* → SiCl2* + H*", "times": "6", "rev-vdW-DF2": [0.01, 0.06, 13.0, 13.0, 13.1], "r²SCAN+rVV10": [-0.03, 0.03, 13.0, 13.1, 13.1], "optB88-vdW": [0.02, 0.09, 12.7, 12.8, 12.9], "RPBE": [0.06, 0.09, 12.6, 12.8, 12.9], "bonds_at_the_saddle": "Si–H 2.21 Å", "log10_prefactor": 13.6}, {"step": "SiCl2* → SiCl* + Cl*", "times": "2", "rev-vdW-DF2": [-0.48, 0.34, 9.2, 9.9, 10.3], "r²SCAN+rVV10": [-0.7, 0.31, 9.6, 10.1, 10.5], "optB88-vdW": [-0.32, 0.47, 7.9, 8.7, 9.3], "RPBE": [-0.48, 0.35, 9.2, 9.8, 10.2], "bonds_at_the_saddle": "Si–Cl 2.61 Å", "log10_prefactor": 12.8}, {"step": "SiCl* → Cl* + Si*", "times": "2", "rev-vdW-DF2": [0.95, 2.8, 4.5, 5.8], "r²SCAN+rVV10": [0.47, 1.23, -0.3, 2.0, 3.6], "optB88-vdW": [0.31, 0.86, 3.8, 5.4, 6.5], "RPBE": [0.6, 1.21, 0.0, 2.2, 3.8], "bonds_at_the_saddle": "Si–Cl 2.77 Å", "log10_prefactor": 12.9}, {"step": "SiCl2* + Cl* → SiCl3*", "times": "4", "rev-vdW-DF2": [0.01, 0.16, 10.7, 11.0, 11.2], "r²SCAN+rVV10": [0.1, 0.22, 10.1, 10.5, 10.8], "optB88-vdW": [0.0, 0.18, 10.6, 10.9, 11.1], "RPBE": [-0.01, 0.16, 10.8, 11.1, 11.3], "bonds_at_the_saddle": "Cl–Si 2.56 Å", "log10_prefactor": 12.5}, {"step": "SiCl3* + H* → SiHCl3*", "times": "4", "note": "Its lowest proposed path had no saddle. Any further barrier is the height of a pose on that path over the lowest one.", "rev-vdW-DF2": [0.87, 0.87, 3.7, 5.5, 6.8], "r²SCAN+rVV10": [1.07, 1.07, 1.6, 3.8, 5.3], "optB88-vdW": [0.74, 0.74, 5.1, 6.6, 7.7], "RPBE": [0.56, 0.56, 7.1, 8.3, 9.1], "log10_prefactor": 13.2}, {"step": "SiHCl3* → SiHCl3(g)", "times": "4", "rev-vdW-DF2": [12.1, 12.7, 13.1], "r²SCAN+rVV10": [0.48, 0.48, 11.6, 12.3, 12.8], "optB88-vdW": [0.53, 0.53, 11.1, 11.9, 12.4], "RPBE": [-0.24, 0.0, 13.0, 13.1, 13.1], "log10_prefactor": 16.5}, {"step": "CoSi(s) + Si* → CoSi2(s)", "times": "2", "reaction_energy_eV": {"rev-vdW-DF2": -0.18, "r²SCAN+rVV10": -0.16, "optB88-vdW": -0.19, "RPBE": -0.08}}, {"step": "2 H* → H2*", "times": "4", "rev-vdW-DF2": [0.13, 0.34, 10.7, 11.4, 11.8], "r²SCAN+rVV10": [0.29, 0.49, 9.2, 10.1, 10.7], "optB88-vdW": [0.09, 0.34, 10.7, 11.4, 11.8], "RPBE": [0.07, 0.31, 11.1, 11.7, 12.1], "bonds_at_the_saddle": "H–H 1.38 Å", "log10_prefactor": 14.4}, {"step": "H2* → H2(g)", "times": "4", "rev-vdW-DF2": [0.39, 0.39, 11.3, 11.8, 12.2], "r²SCAN+rVV10": [0.52, 0.52, 9.9, 10.7, 11.2], "optB88-vdW": [0.36, 0.36, 11.6, 12.1, 12.4], "RPBE": [0.22, 0.22, 13.0, 13.1, 13.1], "log10_prefactor": 15.3}]}]}, "competing_reactions": {"fastest_steps_of_each_reactant_and_ligand": {"Co(CO)4*": [{"step": "Co(CO)4* → Co(CO)3* + CO*", "values": "as above"}, {"step": "Co(CO)4* → Co(CO)4(g)", "rev-vdW-DF2": [1.82, 1.82, 0.3, 3.6, 5.8], "r²SCAN+rVV10": [2.02, 2.02, -1.8, 1.8, 4.3], "optB88-vdW": [1.77, 1.77, 0.9, 4.0, 6.2], "RPBE": [0.4, 0.4, 13.0, 13.1, 13.1], "log10_prefactor": 19.6}], "SiH2Cl2*": [{"step": "SiH2Cl2* → SiHCl2* + H*", "rev-vdW-DF2": [-0.88, 0.0, 13.0, 12.9, 12.8], "r²SCAN+rVV10": [-1.17, 0.0, 13.0, 13.1, 13.1], "optB88-vdW": [-0.73, 0.0, 12.6, 12.6, 12.5], "RPBE": [-0.7, 0.01, 12.3, 12.2, 12.2], "bonds_at_the_saddle": "Si–H 1.56 Å", "log10_prefactor": 12.9}, {"step": "SiH2Cl2* → SiH2Cl2(g)", "rev-vdW-DF2": [12.0, 12.6, 13.0], "r²SCAN+rVV10": [0.48, 0.48, 11.5, 12.2, 12.6], "optB88-vdW": [0.5, 0.5, 11.2, 11.9, 12.4], "RPBE": [-0.17, 0.0, 13.0, 13.1, 13.1], "log10_prefactor": 16.4}, {"step": "SiH2Cl2* → SiH2Cl* + Cl*", "rev-vdW-DF2": [-0.94, 7.6, 8.4, 8.9], "r²SCAN+rVV10": [-1.22, 0.45, 7.4, 8.2, 8.8], "optB88-vdW": [-0.8, 0.48, 7.1, 7.9, 8.5], "RPBE": [-0.64, 0.73, 4.4, 5.7, 6.7], "bonds_at_the_saddle": "Cl–Si 2.20 Å", "log10_prefactor": 12.1}], "CO*": [{"step": "CO* → CO(g)", "values": "as above"}, {"step": "CO* → C* + O*", "rev-vdW-DF2": [-0.12, 2.06, -9.5, -5.8, -3.2], "r²SCAN+rVV10": [-0.36, 2.14, -10.3, -6.5, -3.8], "optB88-vdW": [-0.15, 2.07, -9.5, -5.8, -3.2], "RPBE": [0.16, 2.39, -13.0, -8.6, -5.6], "bonds_at_the_saddle": "C–O 1.78 Å", "log10_prefactor": 12.4}]}, "the_precursor_alone": {"about": "One dose and purge of the precursor on the clean face at 400 °C, in rev-vdW-DF2's simulation.", "gases_given_off_less_taken_up_per_nm2": {"CO(g)": 320, "Co(CO)4(g)": -82}, "left_on_each_nm2": {"Co(CO)*": 5.5, "Co*": 5.0}, "one_of_its_routes": "Co(CO)4(g) → Co(s) + 4 CO(g)", "steps": [{"step": "Co(CO)4(g) → Co(CO)4*", "values": "as above"}, {"step": "Co(CO)4* → Co(CO)3* + CO*", "values": "as above"}, {"step": "Co(CO)3* → Co(CO)2* + CO*", "values": "as above"}, {"step": "Co(CO)2* → Co(CO)* + CO*", "values": "as above"}, {"step": "Co(CO)* → Co* + CO*", "values": "as above"}, {"step": "CO* → CO(g)", "times": "4", "values": "as above"}, {"step": "Co* → Co(s)", "values": "as above"}]}, "by_thermodynamics": {"about": "Each reactant's most favourable overall reaction by itself or with the film, whatever its rate, among the calculated solids and this network's gases, by rev-vdW-DF2's free energy at 300 °C.", "Co2(CO)8": {"reaction": "7 CoSi2(s) + Co(CO)4(g) → 8 CoSi(s) + 2 SiO2(s) + 4 SiC(s)", "electronic energy, and free energy at 200, 300 and 400 °C with each gas at 1 bar, in eV": {"rev-vdW-DF2": [-14.39, -12.35, -11.95, -11.54], "r²SCAN+rVV10": [-15.42, -13.38, -12.98, -12.57], "optB88-vdW": [-14.68, -12.64, -12.24, -11.83], "RPBE": [-11.24, -9.2, -8.8, -8.38]}, "agreement": "The functionals agree on the sign at 300 °C, where they differ by up to 4.18 eV, or 36% of its mean size."}, "SiH2Cl2": {"reaction": "SiH2Cl2(g) → 1/2 Si(s) + 1/2 SiCl4(g) + H2(g)", "electronic energy, and free energy at 200, 300 and 400 °C with each gas at 1 bar, in eV": {"rev-vdW-DF2": [-0.11, -0.29, -0.31, -0.35], "r²SCAN+rVV10": [-0.09, -0.27, -0.3, -0.33], "optB88-vdW": [-0.08, -0.26, -0.29, -0.32], "RPBE": [0.05, -0.13, -0.16, -0.19]}, "agreement": "The functionals agree on the sign at 300 °C, where they differ by up to 0.15 eV, or 57% of its mean size."}}, "decomposition_in_the_gas": {"method": "Single points in Gaussian bases in our DFT code, on PBE0-D3(BJ) structures, for the single steps that a search with the learned potential OrbMol-v2 found likeliest. Saddles have transition-state theory's rates, and bonds that break without one a ceiling, from rejoining at every collision. The rates are for 10 Pa of the vapour in 100 Pa of N2, and are forward ones alone, so less is lost where the products rejoin. Surfaces, chains and routes of several steps aren't counted, and can be far faster. Against 5 measured rates of silanes' and aluminium alkyls' eliminations at high pressure, the rates were off by a mean factor of 18.1 in ωB97M-V, 19.8 in PBE0-D3(BJ) and 86.0 in r²SCAN-D4. As free-energy barriers, in ωB97M-V, 8 differences between them of over 0.2 eV (0.68 on average) were 29% off, and 100% had the right sign. So ωB97M-V missed our pass mark (tenfold, with differences under 50% off and 85% right in sign). No transition metal's rate was checked, nor the slowing at low pressure. These rates aren't in the simulation.", "Co2(CO)8": {"fastest_at_400_°C": "Co(CO)4 → Co(CO)3 + CO", "doubts": ["Some of these results are doubtful; see the notes after them."], "log10 of a ceiling on the calculated channels' forward rate per second at 200, 300 and 400 °C": {"ωB97M-V": [3.9, 5.0, 5.7], "PBE0-D3(BJ)": [2.6, 4.2, 5.1], "r²SCAN-D4": [4.0, 2.8, 4.0], "ωB97M(2)": [-4.2, -0.1, 2.8], "CCSD(T)": [4.8, 3.4, 4.5]}, "note": "The rate also counts the bridged molecule's own channels, which fade as it splits, so it can fall with temperature.", "notes_on_the_results": {"doubts": ["ωB97M-V's energy of Co(CO)4 → Co(CO)3 + CO is 36 kJ/mol below CCSD(T)'s 147 (both electronic), so the main value is unsure.", "The energy of Co(CO)4 → Co(CO)3 + CO by ωB97M(2) lies 40 kJ/mol outside the other functionals' 111 to 160 (all electronic). Either side may be wrong."]}}, "SiH2Cl2": {"fastest_at_400_°C": "SiH2Cl2 → SiHCl + HCl", "log10 of the calculated channels' forward rate per second at 200, 300 and 400 °C": {"ωB97M-V": [-18.9, -13.3, -9.4], "PBE0-D3(BJ)": [-17.4, -12.1, -8.4], "r²SCAN-D4": [-18.2, -12.7, -8.9], "ωB97M(2)": [-19.7, -14.0, -10.0], "CCSD(T)": [-19.3, -13.6, -9.7]}}}}, "simulated_growth": {"about": "Simulated every 25 °C. Growth is the metal's atoms a nm² in the last cycle, and counts from 0.15. It's unlimited, as in chemical vapour deposition, if it's over 30 or if a dose of the precursor by itself still deposits over a quarter as much after 200 to 1,900 s of it, on the shared steps, which lack any traps or routes that this cycle's add. That deposit may then still be changing, by tenfold or more. What one reactant deposits otherwise is named at about that share, and etching is a net loss of the metal. Such rates assume an endless supply of gas. Self-limited growth needn't be saturated, since the cycle may clear the residues that stop a reactant by itself. A window is where growth is self-limited, the metal's share of the deposit is within 9 at.% of the film's, the precursor doesn't go on depositing with its residues, and no foreign solid is named. One is named only if it's favoured at the end of every dose (in unlimited growth, of the precursor's), among the elements and the incomplete set of compounds, nearly all binary, that were calculated. The face also has to hold over one atom a nm² of each of its foreign elements, even if only in whole ligands, so a solid may be favoured within a window too. Of several, the one that gains most for each of its atoms is named, though another may be more stable. Where the cycles swing, and no solid passes that test in all of them, one that passes it in over half of them is named. All four functionals put every checked deposition from a halide, a carbonyl or RuO4 too far uphill, by about half of its enthalpy's mean size, so a lack of growth, or etching, may be false even where they agree.", "doubt": "Any metal from the precursor by itself grows at this compound face's rates, though it would soon cover the face, so such growth may be false. The precursor's carbon has no sink in the model's main runs, so any that stays shuts the face, and limits the growth by assumption. A lack of deposition by the precursor alone, or a window's upper end, is therefore no sign that it's stable. In the other limit, if its carbon can also become graphite with no barrier, which may be too easy, the precursor alone first goes on depositing at 225 °C in rev-vdW-DF2. Only bare C atoms and chains become graphite, so any other fragments can jam the face, and delay that by over 100 K. CoCl2 leaves as fast as its vapour pressure in the model allows at 275 to 325 °C in r²SCAN+rVV10. That rate is an upper bound, and the pressure can be several powers of ten off, so any etching, onset or end of growth there is unsure. Growth counts as self-limited at 175 to 275 °C in r²SCAN+rVV10, though it's unlimited at a lower temperature. Only thresholds tell the two apart, so it may still rise in step with the dose. At 250 °C in rev-vdW-DF2; 250 °C in optB88-vdW the cycles don't settle, but swing, and their mean is given. Such swings need the model's uniform layer, and may not be real. In rev-vdW-DF2 at 150 to 200 °C a dose converts or removes nearly all of the main solid in the one layer within reach, so with a deeper reach it might go on. Near or below the simulated amounts of SiCl*, DFT's layers rebuild the face or react, so their saturation is unsure, and a real face may go on reacting.", "rev-vdW-DF2": {"outcomes": {"50 °C": "no growth of CoSi2", "75 °C": "self-limited growth, off the film's composition", "100 to 125 °C": "self-limited growth, off the film's composition, with solid C favoured", "150 to 200 °C": "self-limited growth, with solid C favoured; a dose converts or removes nearly all of the main solid within reach, so the amounts may depend on that assumed depth", "225 to 250 °C": "self-limited growth, off the film's composition, with solid C favoured", "275 to 650 °C": "unlimited growth, off the film's composition, with solid C favoured"}, "°C": [100, 150, 200, 250, 300, 350, 400], "Co in a cycle": [2.9, 18, 23, 9.7, 5.4, 19, 58], "Si in a cycle": [3.0, 34, 45, 9.4, 0.23, 1.1, 4.1], "Co from the precursor alone, with no sink for its carbon": [0, 0.03, 0.13, 1.2, 5.4, 19, 58], "Co from the precursor alone, if its residues can form solids, and its carbon graphite, with no barrier": [0, 0.03, 0.13, 1.2, 5.4, 19, 58], "where_the_layer_swings_from_cycle_to_cycle_so_that_the_last_ones'_mean_is_given": "250 °C", "C left in broken ligands by its first dose": [0, 0, 0, 0, 0, 0, 0], "at_50_°C_where_the_cycles_give_no_growth": {"left_on_each_nm2": {"SiCl*": 9.9, "Co(CO)*": 5.6, "Co*": 4.9}, "most_limiting_step": "SiCl* → Cl* + Si*, in the dose and purge of SiH2Cl2. Its barrier on the bare face is 0.95 eV. Made ten times faster both ways, it raises the growth a few cycles later from 0.017 to 0.19, the most of 15 tried that pile up no residue. Over the last 20 of 200 more cycles the mean growth is 0.19 with that haste, and 0.017 without."}}, "r²SCAN+rVV10": {"outcomes": {"50 °C": "no growth of CoSi2, with solid SiO2 favoured", "75 to 125 °C": "no growth of CoSi2", "150 °C": "unlimited growth, off the film's composition, with solid C favoured", "175 °C": "self-limited growth, off the film's composition, with solid SiC favoured", "200 °C": "self-limited growth, with solid SiC favoured; a dose converts or removes nearly all of the main solid within reach, so the amounts may depend on that assumed depth", "225 °C": "self-limited growth, with solid C favoured; a dose converts or removes nearly all of the main solid within reach, so the amounts may depend on that assumed depth", "250 °C": "self-limited growth, with solid SiC favoured; a dose converts or removes nearly all of the main solid within reach, so the amounts may depend on that assumed depth", "275 °C": "self-limited growth; a dose converts or removes nearly all of the main solid within reach, so the amounts may depend on that assumed depth", "300 to 375 °C": "unlimited growth, with solid C favoured; a dose converts or removes nearly all of the main solid within reach, so the amounts may depend on that assumed depth", "400 to 450 °C": "unlimited growth, with solid C favoured", "475 to 650 °C": "unlimited growth, off the film's composition, with solid C favoured"}, "°C": [100, 150, 200, 250, 300, 350, 400], "Co in a cycle": [0.0089, 0.25, 5.9, 26, 35, 53, 74], "Si in a cycle": [0, 0.25, 8.3, 52, 69, 110, 150], "Co from the precursor alone, with no sink for its carbon": [0.0096, 0.12, 0.82, 2.6, 7.8, 24, 71], "Co from the precursor alone, if its residues can form solids, and its carbon graphite, with no barrier": [0.0096, 0.12, 0.82, 2.6, 7.8, 24, 71], "earlier_cycles_that_did_grow_where_the_last_doesn't,_if_ten_or_more": {"50 °C": 10}, "C left in broken ligands by its first dose": [0, 0, 0, 0, 0, 0, 0], "at_125_°C_where_the_cycles_give_no_growth": {"left_on_each_nm2": {"SiCl*": 9.9, "Co(CO)*": 5.6, "Co*": 5.0}, "most_limiting_step": "SiCl* → Cl* + Si*, in the dose and purge of SiH2Cl2. Its barrier on the bare face is 1.23 eV. Made ten times faster both ways, it raises the growth a few cycles later from 0.042 to 0.13, the most of 18 tried that pile up no residue. Over the last 20 of 200 more cycles the mean growth is 0.25 with that haste, and 0.041 without."}}, "optB88-vdW": {"outcomes": {"50 °C": "self-limited growth, off the film's composition", "75 °C": "self-limited growth, off the film's composition, with solid C favoured", "100 °C": "self-limited growth, with solid C favoured; a dose converts or removes nearly all of the main solid within reach, so the amounts may depend on that assumed depth", "125 to 175 °C": "self-limited growth, with solid SiC favoured; a dose converts or removes nearly all of the main solid within reach, so the amounts may depend on that assumed depth", "200 to 225 °C": "unlimited growth, with solid C favoured; a dose converts or removes nearly all of the main solid within reach, so the amounts may depend on that assumed depth", "250 °C": "unlimited growth, off the film's composition, with solid C favoured; a dose converts or removes nearly all of the main solid within reach, so the amounts may depend on that assumed depth", "275 to 650 °C": "unlimited growth, off the film's composition, with solid C favoured"}, "°C": [100, 150, 200, 250, 300, 350, 400], "Co in a cycle": [14, 28, 30, 12, 21, 75, 240], "Si in a cycle": [27, 55, 60, 11, 1.1, 3.4, 11], "Co from the precursor alone, with no sink for its carbon": [0.0088, 0.044, 0.67, 5.1, 21, 75, 240], "Co from the precursor alone, if its residues can form solids, and its carbon graphite, with no barrier": [0.0088, 0.044, 0.67, 5.1, 21, 75, 240], "where_the_layer_swings_from_cycle_to_cycle_so_that_the_last_ones'_mean_is_given": "250 °C", "C left in broken ligands by its first dose": [0, 0, 0, 0, 0, 0, 0]}, "RPBE": {"outcomes": {"50 to 75 °C": "no growth of CoSi2", "100 °C": "no growth of CoSi2, with solid C favoured", "125 to 150 °C": "no growth of CoSi2", "175 °C": "self-limited growth, off the film's composition", "200 °C": "no growth of CoSi2, with solid C favoured", "225 to 250 °C": "no growth of CoSi2", "275 to 325 °C": "no growth of CoSi2, with solid C favoured", "350 °C": "unlimited growth, off the film's composition", "375 to 425 °C": "unlimited growth, off the film's composition, with solid C favoured", "450 to 650 °C": "unlimited growth, off the film's composition"}, "°C": [100, 150, 200, 250, 300, 350, 400], "Co in a cycle": [0.019, 0.15, 0.025, 0.032, 0.045, 0.19, 0.77], "Si in a cycle": [0.019, 0.15, 0, 0, 0, 0.024, 0.17], "Co from the precursor alone, with no sink for its carbon": [0.015, 0.019, 0.024, 0.03, 0.042, 0.12, 0.61], "Co from the precursor alone, if its residues can form solids, and its carbon graphite, with no barrier": [0.015, 0.019, 0.024, 0.03, 0.042, 0.12, 0.61], "still_changing_in_the_last_cycle": "75 and 300 °C", "earlier_cycles_that_did_grow_where_the_last_doesn't,_if_ten_or_more": {"50 °C": 13, "100 °C": 17, "200 °C": 17, "325 °C": 35}, "C left in broken ligands by its first dose": [0, 0, 0, 0, 0, 0, 0], "at_150_°C_where_the_cycles_give_no_growth": {"left_on_each_nm2": {"SiCl*": 6.5, "Co(CO)*": 5.4, "Co*": 5.0, "CoCl*": 0.074}, "most_limiting_step": "CO* → CO(g), in the dose and purge of Co2(CO)8. Its barrier on the bare face is 1.39 eV. Made ten times faster both ways, it raises the growth a few cycles later from 0.15 to 0.28, the most of 14 tried that pile up no residue. Over the last 20 of 200 more cycles the mean growth is 0.27 with that haste, and 0.15 without."}}, "rev-vdW-DF2, if every adsorbate crowds every other": {"50 to 100 °C": "no growth of CoSi2", "125 to 150 °C": "no growth of CoSi2, with solid C favoured", "175 to 200 °C": "no growth of CoSi2", "225 to 525 °C": "unlimited growth, off the film's composition", "550 °C": "self-limited growth, off the film's composition", "575 to 650 °C": "self-limited growth; a dose converts or removes nearly all of the main solid within reach, so the amounts may depend on that assumed depth"}, "rev-vdW-DF2, if a metal atom can join or leave the film with one halogen, as at a kink": {"50 °C": "no growth of CoSi2", "75 °C": "self-limited growth, off the film's composition", "100 to 125 °C": "self-limited growth, off the film's composition, with solid C favoured", "150 to 200 °C": "self-limited growth, with solid C favoured; a dose converts or removes nearly all of the main solid within reach, so the amounts may depend on that assumed depth", "225 to 250 °C": "self-limited growth, off the film's composition, with solid C favoured", "275 to 650 °C": "unlimited growth, off the film's composition, with solid C favoured"}}, "one_simulated_cycle": {"about": "Cycle 100 of rev-vdW-DF2's simulation at 175 °C, on each nm². Only the largest amounts are given.", "doses": [{"dose": "Co2(CO)8", "gases_given_off_less_taken_up": {"CO(g)": 87, "Co(CO)4(g)": -22, "SiCl4(g)": 0.026, "Co2(CO)8(g)": -0.021, "SiCl2(g)": 0.0084}, "left_after_its_purge": {"Co(CO)*": 5.6, "Co*": 5.0, "Cl*": 4.7, "CoCl*": 2.6}, "change_in_solids": {"CoSi(s)": 17, "CoSi2(s)": -5.0, "Co2Si(s)": 0.1}}, {"dose": "SiH2Cl2", "gases_given_off_less_taken_up": {"SiH2Cl2(g)": -560, "H2(g)": 520, "SiCl2(g)": 440, "SiHCl3(g)": 86, "SiCl4(g)": 0.78, "CO(g)": 0.71, "HCl(g)": 0.014}, "left_after_its_purge": {"SiCl*": 7.4, "CO*": 4.1, "Co*": 3.1, "Co(CO)*": 0.81}, "change_in_solids": {"CoSi2(s)": 27, "CoSi(s)": -17, "Co2Si(s)": -0.1}}]}, "simulated_window_up_to_400_°C": {"rev-vdW-DF2": "none", "r²SCAN+rVV10": "275 °C", "optB88-vdW": "none", "RPBE": "none", "agreement": "The functionals disagree on whether there is one.", "rev-vdW-DF2, if every adsorbate crowds every other": "none", "rev-vdW-DF2, if a metal atom can join or leave the film with one halogen, as at a kink": "none", "what the precursor's own deposition leaves of each window if its carbon can also become graphite with no barrier": {"r²SCAN+rVV10": "275 °C"}, "self-limited growth, without the window's other conditions": {"rev-vdW-DF2": "75 to 250 °C", "r²SCAN+rVV10": "175 to 275 °C", "optB88-vdW": "50 to 175 °C", "RPBE": "175 °C"}}}